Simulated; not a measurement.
{"formula": "Cu3Co(PO4)4", "space_group": "Pm", "property": "surface energy and work function", "of": {"face": "(0 1 0)", "terminations": ["2 O, with CuCoP2O4 at 1.17 Å beneath it as cut", "2 O, with Cu2P2O4 at 1.21 Å beneath it as cut"]}, "method": {"name": "r²SCAN on a slab", "program": "dft", "known_error": "In our r²SCAN tests on four faces of Fe and Ni, work functions were 0.25 to 1.0 eV too low, and Fe's mean surface energy matched measurement; other magnets' are untested."}, "notes": ["The slab was started in the crystal's magnetic order, and no other was tried at the face.", "The surface stress is rough: in our test on one face of a metal, it went from 0.8 to 1.9 N/m with the mesh and the thickness.", "The moments are sizes, for each element's outermost atoms, however deep those lie. Each is within a sphere whose radius is about 0.4 of its atom's shortest bond, so a change in that bond at the face changes the value by that alone.", "The cut breaks 6.0 Cu–O (1.82 to 1.85 Å) and 2.0 Co–O (1.91 Å) bonds per nm², for the two new faces together.", "The slab's two sides differ, so its energy and stress are their means, and any pair of numbers is in the order of the terminations.", "The slab's atoms weren't shaken in DFT, so any distortion that orders the orbitals at the face may have been missed. In our tests with a U on six faces whose ions have a choice of orbitals, shaking lowered two surface energies, by 12 and 23%.", "The slab is bare and stoichiometric. A learned potential (PET-OMat) chose its cut and starting positions, from which r²SCAN relaxed it, with its middle held. A reconstruction may have been missed, and no other thickness was tried.", "The remaining notes are on the crystal's structure and ground state.", "r²SCAN can choose the wrong magnetic order, or give one to a crystal that really has none."], "caution": "Some of these results are doubtful; see the notes after them.", "structure": {"cell": {"a": 5.017, "b": 5.908, "c": 9.916, "beta": 93.27}, "sites": [["Cu", "1a", 0, 0, 0], ["Cu", "1a", 0.2333, 0, 0.4996], ["Cu", "1b", 0.5051, 0.5, 0.8791], ["Co", "1b", 0.8267, 0.5, 0.394], ["P", "1a", 0.4219, 0, 0.8044], ["P", "1a", 0.8061, 0, 0.2921], ["P", "1b", 0.3282, 0.5, 0.5796], ["P", "1b", 0.957, 0.5, 0.0816], ["O", "1a", 0.1108, 0, 0.3254], ["O", "1a", 0.1238, 0, 0.8286], ["O", "1a", 0.4509, 0, 0.6504], ["O", "1a", 0.7726, 0, 0.1377], ["O", "1b", 0.0185, 0.5, 0.2341], ["O", "1b", 0.2746, 0.5, 0.7302], ["O", "1b", 0.6221, 0.5, 0.5583], ["O", "1b", 0.6526, 0.5, 0.0531], ["O", "2c", 0.0943, 0.2988, 0.0149], ["O", "2c", 0.1602, 0.3065, 0.5063], ["O", "2c", 0.5796, 0.1987, 0.8697], ["O", "2c", 0.6747, 0.2094, 0.3535]], "relaxed_in": "r²SCAN", "starting_structure": "a calculated one from the Materials Project", "slab": {"atoms": 96, "thickness_A": 11.8, "surface_cell": {"a": 10.03, "b": 10.85, "gamma": 65.8}}}, "values": {"mean_surface_energy_J_per_m2": 0.48, "work_function_eV": [8.23, 8.25], "mean_tensile_surface_stress_averaged_over_directions_N_per_m": 1.6, "outer_atoms_move_out_from_slab_middle_A": [{"O": -0.02}, {"O": {"least": -0.24, "greatest": -0.11}}], "moment_within_spheres_of_topmost_atoms_μB": [{"Co": 2.86}, {"Co": 2.78}], "their_moment_within_spheres_in_the_crystal_μB": [{"Co": 2.88}, {"Co": 2.88}]}, "ground_state": {"method": "r²SCAN", "program": "dft", "energy_above_hull_meV_per_atom": 89, "magnetic_order": "antiferromagnetic"}, "notes_on_the_results": {"notes": ["In r²SCAN+U (U = 2.3 eV on Co) the crystal has a gap of 0.07 eV. Here it's relaxed and cut without the U, which our slabs keep only for closed shells, or for magnets with a clear gap. The slab's d or f electrons may still have settled in other orbitals than the crystal's, which isn't checked directly.", "Another cut of this face gives 0.5 J/m², as the mean of its two sides.", "The remaining notes are on the crystal's structure and ground state.", "Without a U, the gap in r²SCAN of a compound with moments on an open d shell can be several times too narrow."]}, "run_times": {"this_property": ["The learned potential PET-OMat, first guess at the structure, which DFT may not use (48 atoms): 13 s on 4 vCPUs (AMD EPYC).", "The learned potential PET-OMat, screening and relaxations of candidate slabs, 4 runs: from 3.2 min (at most 96 atoms, 1 face) to 15 min (at most 200 atoms, 8 faces) on 16 vCPUs (AMD EPYC), summing to 30 min.", "r²SCAN relaxation in a fixed cell, 4 runs (spin-polarised, cell with vacuum): from 12 min (96 atoms, 16 k-points, 12 steps) to 47 min (96 atoms, 25 k-points, 26 steps) on 16 vCPUs (Intel Xeon), summing to 1.8 h.", "r²SCAN single point, 7 runs (spin-polarised): from 5.2 min (48 atoms, 375 k-points) to 21 min (96 atoms, 30 k-points, cell with vacuum) on 16 vCPUs, summing to 78 min.", "r²SCAN single point with band energies (96 atoms, 30 k-points, bands at 14 k-points, spin-polarised, cell with vacuum): 27 min on 16 vCPUs (Intel Xeon).", "Together these used 65 vCPU-hours.", "These runs were for 4 cuts of its faces together."]}}